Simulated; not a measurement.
{"formula": "Na2MgHfSe4", "space_group": "P2/m", "property": "refractive index and optical absorption", "method": {"name": "r²SCAN by independent particles, moved to HSE06's gap, without excitons, local fields, phonons or spin–orbit coupling", "program": "dft", "known_error": "In our tests on 54 crystals with direct gaps over 1.2 eV, it missed the refractive index measured below the gap by 3% on average, while Abbe numbers were about a quarter too high, and absorption near the edge was often only half the measured."}, "notes": ["The onsets share the error of HSE06's gap. In our tests on 150 semiconductors to which it gave 1 to 4 eV, HSE06 missed the measured gap by 0.3 eV on average, and was up to about 1 eV too narrow in ionic ones.", "The remaining notes are on the crystal's structure and ground state.", "The gap in r²SCAN is typically 20 to 30% too narrow, by our tests.", "With spin–orbit coupling a gap in r²SCAN is usually too narrow, so it needn't be nearer the real one than the gap without."], "caution": "Some of these results are doubtful; see the notes after them.", "values": {"refractive_index_at_long_wavelengths": 2.51, "electronic_permittivity": 6.29, "refractive_index_at_589_nm": 2.58, "refractive_index_at_589_nm_by_polarisation": {"along b": 2.39, "at 32° from c": 2.55, "at 14° from a": 2.82}, "birefringence_at_long_wavelengths": 0.238, "birefringence_at_589_nm": 0.427, "abbe_number": null, "onset_of_direct_absorption_at_1_per_μm_eV": 1.76, "onset_above_band_gap_eV": 0.05, "onset_of_direct_absorption_at_10_per_μm_eV": 3.1, "direct_absorption_at_589_nm_per_μm": 3.6, "efficiency_of_an_ideal_solar_cell_0.5_μm_thick_by_direct_absorption_percent": 23.9}, "structure": {"cell": {"a": 6.803, "b": 3.915, "c": 7.227, "beta": 108.13}, "sites": [["Na", "1a", 0, 0, 0], ["Na", "1e", 0.5, 0.5, 0], ["Mg", "1f", 0, 0.5, 0.5], ["Hf", "1g", 0.5, 0, 0.5], ["Se", "2m", 0.2457, 0, 0.7159], ["Se", "2n", 0.2671, 0.5, 0.279]], "relaxed_in": "r²SCAN", "starting_structure": "a calculated one from the Alexandria database"}, "ground_state": {"method": "r²SCAN", "program": "dft", "energy_above_hull_meV_per_atom": 10, "magnetic_order": "none"}, "notes_on_the_results": {"notes": ["Every transition is moved up by 0.44 eV, which makes the least direct gap 1.71 eV, as in HSE06. That is also its band gap.", "The transition across r²SCAN's least direct gap, at Γ, is weak: its Kane energy 2|p|²/m is 0.50 eV, as a mean over polarisations. That is summed over the 2 transitions within about 0.03 eV of the lowest. The first transition at that point whose mean Kane energy is 1 eV or more lies 1.48 eV higher.", "Some polarisation reaches 1 per μm at 1.72 eV, and at 3.03 eV all of them do, a spread of 1.31 eV. The first polarisation lies along b and the last at 21° from c, 90° apart. In between, the strongest absorption falls back to 1.5 per μm, at 2.81 eV.", "Up to 9 eV, the mean ε₂, smoothed by 0.1 eV, has peaks of 1.1 at 2.0 eV, 8.8 at 3.6 eV and 9.7 at 7.1 eV.", "Light of 589 nm lies above the direct gap, so the index there is the real part of a complex one, which we haven't tested and which can change fast with the wavelength. The mean index rises by 0.0414 from 656 to 486 nm, for an Abbe number of 38.2, which doesn't count, since the crystal absorbs at or near those wavelengths.", "Sunlight (AM1.5G) offers 22.3 mA/cm² above the band gap of 1.71 eV, of which a film 500 nm thick on a mirror, with no reflection at its front, absorbs 18.5. With only the radiative loss of a perfect absorber with that gap, a film's efficiency would be 23.9%.", "Spin–orbit coupling, which is left out, narrows the least direct gap by 0.15 eV, and may move the onsets by as much."]}, "run_times": {"this_property": ["HSE06 single point with band energies (8 atoms, 80 k-points, bands at 2 k-points): 11 s on 16 vCPUs (AMD EPYC).", "r²SCAN single point with independent-particle optics (8 atoms, 100 k-points, 50-point k-mesh for the optics, 99 bands, k·p interpolation between the k-points): 59 s on 4 vCPUs (Intel Xeon).", "r²SCAN single point with independent-particle optics (8 atoms, 100 k-points, 1 k-point for the optics, 18 empty bands): 29 s on 4 vCPUs (Intel Xeon).", "Together these used 8.8 vCPU-minutes."]}}